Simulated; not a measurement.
{"formula": "YAgTe2", "space_group": "P-42_1m", "property": "self-trapping of a carrier as a small polaron", "of": {"carrier": "hole"}, "method": {"name": "r²SCAN+rVV10 supercell at one k-point, searched from several distortions in PBEsol, with the carrier's self-interaction avoided by taking its energy from an orbital of the distorted, neutral cell and its forces from a run with a twentieth of it", "program": "VASP 6.6.1, with our DFT code for the permittivities", "known_error": "In 34 cases in oxides and halides, of which only three were free holes, it agreed with measurement on whether a carrier traps itself."}, "notes": ["A starting distortion around a single atom was calculated for Te and Ag, and for no other element.", "The values leave out spin–orbit coupling.", "The remaining notes are on the crystal's structure and ground state.", "r²SCAN+rVV10 puts Cu's and Ag's filled d levels too high, so such a compound's gap is typically 0.6 to 1.1 eV too narrow, and can close."], "caution": "The crystal's structure or ground state is in some doubt; see the notes after the results.", "values": {"trapping_energy_eV": 0.0}, "structure": {"cell": {"a": 7.114, "c": 4.633}, "sites": [["Ag", "2a", 0, 0, 0], ["Y", "2c", 0, 0.5, 0.2001], ["Te", "4e", 0.2026, 0.7026, 0.7129]], "relaxed_in": "r²SCAN+rVV10", "starting_structure": "a calculated one from the Materials Project"}, "ground_state": {"method": "r²SCAN+rVV10", "program": "our DFT code", "energy_above_hull_meV_per_atom": 2, "magnetic_order": "none"}, "notes_on_the_results": {"notes": ["The supercell has 48 atoms, and its images lie 10.1 Å apart. In that cell, at one mean-value k-point, away from Γ, VASP relaxed four starting distortions with PBEsol, in which none bound the hole, and then the likeliest of them with r²SCAN+rVV10. In r²SCAN+rVV10, at that k-point, the undistorted cell's highest filled orbital is 67% on Te, 27% on Ag and 6% on Y, counting only what lies within spheres about the atoms.", "No self-trapped hole was found. From the likeliest starting structure it spread too far to count as localised in both functionals, even when the forces that it exerts on the atoms were artificially increased. So the trapping energy is given as 0. A large polaron, wider than the cell, isn't ruled out.", "The remaining notes are on the crystal's structure and ground state.", "Only estimates put some other structures of this formula higher, so one may still be lower. They rest on stored DFT results in our DFT code's r²SCAN, shifted by a fit to the scale of our DFT code's r²SCAN+rVV10. Only the shift depends on structures that a learned potential relaxed."]}, "run_times": {"this_property": ["Our DFT code, r²SCAN single point, 2 runs (8 atoms): 10 s (48 k-points) and 25 s (160 k-points) on 4 vCPUs.", "Our DFT code, r²SCAN single point with band energies, 4 runs (8 atoms, 48 k-points): from 9 s (bands at 6 k-points) to 16 s (bands at 46 k-points) on 4 vCPUs (Intel Xeon), summing to 51 s.", "Our DFT code, r²SCAN DFPT Γ-point phonons, permittivity and Born charges with their ground state (8 atoms, 90 k-points, further k-points of its own for the field's response): 65 s on 16 vCPUs (AMD EPYC)."]}}